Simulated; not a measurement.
{"formula": "Pt2Sc2O7", "space_group": "Fd-3m", "property": "band gap under pressure", "method": {"name": "r²SCAN, from cells of slightly less and more volume with the shape and atoms relaxed, at 0 K", "program": "dft", "known_error": "In our tests of r²SCAN on nine mostly stiff crystals without moments, the gap's dE/d ln V was on average 1.0 eV from the measured one and its dE/dP 7 meV per GPa, though a soft crystal's error per GPa can be many times that."}, "notes": ["The slopes leave out spin–orbit coupling, which can change them.", "The remaining notes are on the crystal's structure and ground state.", "In our tests on compounds of Rh, Ir, Pd, Pt or Au with oxygen or a halogen, the gap in r²SCAN was typically 30 to 50% narrower than HSE06's, which may itself be too wide."], "values": {"gap_slope_with_pressure_meV_per_GPa": 15.6, "gap_slope_with_log_volume_eV": -3.53, "least_direct_gap_slope_with_log_volume_eV": -4.28, "hydrostatic_bulk_modulus_GPa": 226}, "structure": {"origin_choice": 2, "cell": {"a": 9.86}, "sites": [["Pt", "16c", 0, 0, 0], ["Sc", "16d", 0.5, 0.5, 0.5], ["O", "8b", 0.375, 0.375, 0.375], ["O", "48f", 0.3486, 0.125, 0.125]], "relaxed_in": "r²SCAN", "starting_structure": "a calculated one from the Materials Project"}, "ground_state": {"method": "r²SCAN", "program": "dft", "energy_above_hull_meV_per_atom": 0, "band_gap_eV": 2.18, "band_gap_with_spin_orbit_eV": 2.12, "magnetic_order": "none"}, "notes_on_the_results": {"notes": ["With 2% less and more volume (steps of 0.02 in ln V), and the shape and atoms relaxed, the pressure changes by +4.72 and −4.33 GPa, which is a bulk modulus of 226 GPa.", "The r²SCAN gap changes by +71 meV when squeezed and by −70 meV when stretched, so dE/d ln V is −3.53 eV and dE/dP is 15.6 meV per GPa.", "The least direct gap changes by +86 meV when squeezed and by −85 meV when stretched, so its dE/d ln V is −4.28 eV and its dE/dP is 18.9 meV per GPa."]}, "run_times": {"this_property": ["r²SCAN relaxation in a fixed cell, 3 runs (22 atoms, 6×6×6 k-mesh): from 10 s (1 step) to 16 s (3 steps) on 16 vCPUs (AMD EPYC), summing to 40 s.", "r²SCAN single point with band energies, 3 runs (22 atoms, 4×4×4 k-mesh): from 14 s (bands at 9 k-points) to 19 s (bands at 23 k-points) on 4 vCPUs (AMD EPYC), summing to 50 s.", "Together these used 14 vCPU-minutes."]}}